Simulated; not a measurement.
{"formula": "Rb3Ce2AcTe6", "space_group": "C2/m", "property": "band gap", "method": {"name": "HSE06, without phonons or spin–orbit coupling", "program": "dft", "known_error": "We have no test on such magnets, and in our tests on 44 magnetic insulators of 3d metals HSE06 missed the measured gap by 0.7 eV on average."}, "notes": ["Spin–orbit coupling, which is left out, splits a partly filled f shell, and may change this gap markedly.", "Coordinates of k are in the reciprocal axes of the conventional cell.", "The remaining notes are on the crystal's structure and ground state.", "r²SCAN leaves the 4f electron of trivalent Ce at the Fermi level, which can make an insulator a metal. A partly filled 4f shell has several states in r²SCAN, and a calculation can end in one that is up to 0.1 eV per atom above the lowest.", "r²SCAN+rVV10 can choose the wrong magnetic order, or give one to a crystal that really has none."], "values": {"band_gap_eV": 2.36, "gap_type": "indirect", "valence_top_at": "Γ", "conduction_bottom_at": "zone-boundary point k = (0, 1, 0)", "least_direct_gap_eV": 2.7, "least_direct_gap_at": "zone-boundary point k = (0, 1, 0)", "band_gap_with_spin_orbit_eV": null}, "structure": {"cell": {"a": 8.195, "b": 14.195, "c": 8.854, "beta": 107.99}, "sites": [["Rb", "2a", 0, 0, 0], ["Rb", "4g", 0, 0.3358, 0], ["Ce", "4h", 0, 0.167, 0.5], ["Ac", "2d", 0, 0.5, 0.5], ["Te", "4i", 0.2272, 0, 0.7102], ["Te", "8j", 0.2419, 0.3286, 0.7111]], "relaxed_in": "r²SCAN+rVV10", "starting_structure": "a calculated one from the Alexandria database"}, "ground_state": {"method": "r²SCAN+rVV10", "program": "dft", "energy_above_hull_meV_per_atom": 3, "band_gap_eV": 1.08, "band_gap_with_spin_orbit_eV": 1.01, "magnetic_order": "antiferromagnetic"}, "notes_on_the_results": {"notes": ["HSE06 with spin–orbit coupling isn't set up here for magnets. The change that the coupling makes in r²SCAN+rVV10 would leave a gap of 2.29 eV, but what it does to this partly filled shell there needn't hold in HSE06."]}, "run_times": {"this_property": ["HSE06 single point with band energies (12 atoms, 12 k-points, bands at 6 k-points, spin-polarised): 5.3 min on 32 vCPUs (Intel Xeon)."]}}